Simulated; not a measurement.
{"formula": "HgCd2Te3", "space_group": "Cmc2_1", "property": "point defect", "of": {"defect": "Hg on Cd's site"}, "method": {"name": "HSE06 supercell at one k-point, with the atoms held where r²SCAN+rVV10 left them after a search in PBEsol, and corrected for its size", "program": "VASP 6.6.1, with our DFT code for the band gap and the permittivities, and pydefect 0.10.1 for the correction"}, "notes": ["Charges from +2 to −2 were calculated, in a supercell of 48 atoms whose images lie 11.0 Å apart. There, at one mean-value k-point, away from Γ, VASP relaxed 16 defect structures with PBEsol, and then, with r²SCAN+rVV10, the best at each charge that the defect held. A relaxation stops, often at its first step in the second functional, once it is predicted to gain under 4 meV more in the first or 8 meV in the second, and that gain is counted. One that runs out of steps may have up to 50 meV left. The size correction (after Kumagai and Oba) uses a static permittivity of 12.5 to 13.5 by axis.", "An electron that might trap itself beside it wasn't sought. Only the nearest neighbours are listed, so longer bonds may be left out.", "The remaining notes are on the crystal's structure and ground state.", "The ground state's two gaps alone don't show whether spin–orbit coupling has inverted the bands.", "Without spin–orbit coupling, a narrow gap in r²SCAN+rVV10 of a compound of Sb, Te, Hg or Tl can be too wide as well as too narrow.", "With spin–orbit coupling a gap in r²SCAN+rVV10 is usually too narrow, unless the bands are inverted, so it needn't be nearer the real one than the gap without."], "caution": "Some of these results are doubtful; see the notes after them.", "values": {"host_band_gap_eV": 1.06, "stable_charges": [0], "transition_levels": []}, "structure": {"cell": {"a": 13.802, "b": 7.971, "c": 7.563}, "sites": [["Hg", "4a", 0, 0.1668, 0], ["Cd", "8b", 0.1669, 0.3333, 0.4988], ["Te", "4a", 0, 0.167, 0.374], ["Te", "8b", 0.1669, 0.3338, 0.8723]], "relaxed_in": "r²SCAN+rVV10", "starting_structure": "a calculated one from the Open Quantum Materials Database"}, "ground_state": {"method": "r²SCAN+rVV10", "program": "our DFT code", "energy_above_hull_meV_per_atom": 8, "magnetic_order": "none"}, "notes_on_the_results": {"notes": ["VASP then ran HSE06 on one of the defect's structures and on the perfect cell, with the atoms held. Those are the states that were stable in r²SCAN or might become so, and the hybrid hasn't tested any other charge. The valence-band top is the perfect cell's highest level, moved by r²SCAN's step from its k-point to the true top, and the gap of 1.1 eV is HSE06's by our DFT code. These values leave out spin–orbit coupling, which narrows the ground state's gap by 0.25 eV.", "The defect is neutral at every Fermi level, with no level found in the gap. No positive state was found to be stable in the gap. No negative state was found to be stable in the gap.", "Counting from the valence-band top, the study from r²SCAN+rVV10's energies, in the same gap, has no level in the gap.", "At a charge of 0, it has 4 Te at 2.83 Å, where Cd had 4 Te at 2.82 Å.", "Another form of this crystal is 4 meV per atom lower, so this one may be unstable to a distortion that this supercell can't hold."], "on_the_method": {"known_error": "This sort of defect wasn't checked systematically, but donors' levels deeper than 0.1 eV were 0.3 eV from measured ones on average, and anion vacancies' 0.5 eV."}}, "run_times": {"this_property": ["Our DFT code, r²SCAN single point, 2 runs (12 atoms): 16 s (3×3×3 k-mesh) and 32 s (90 k-points) on 4 vCPUs (AMD EPYC).", "Our DFT code, r²SCAN single point with band energies (12 atoms, 60 k-points, bands at 70 k-points): 29 s on 16 vCPUs (AMD EPYC).", "Our DFT code, r²SCAN single point with band energies (12 atoms, 60 k-points, bands at 4 k-points): 26 s on 4 vCPUs (AMD EPYC).", "Our DFT code, HSE06 single point (12 atoms, 36 k-points): 2.9 min on 16 vCPUs (AMD EPYC).", "Our DFT code, r²SCAN single point with band energies (12 atoms, 60 k-points, bands at 4 k-points): 28 s on 4 vCPUs (AMD EPYC).", "Our DFT code, r²SCAN DFPT Γ-point phonons, permittivity and Born charges with their ground state (12 atoms, 90 k-points, further k-points of its own for the field's response): 3.2 min on 16 vCPUs (AMD EPYC).", "pydefect, finite-size charge corrections, 13 runs: 2 to 3 s each on 4 vCPUs, summing to 27 s.", "Its runs, timed or not, include those on the perfect crystal, and the semilocal search for the defect's structures."]}}